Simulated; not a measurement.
{"formula": "SrRuO3", "space_group": "R-3c", "property": "plasma frequency and Fermi velocity", "method": {"name": "r²SCAN", "program": "The DFT code and BoltzTraP2 26.3.1", "known_error": "In our tests on 28 metals, its plasma frequencies missed the measured ones by 13% in the median and were mostly too high, most of all in the magnets Fe and FeSn, at 1.7 and 2.6 times the measured."}, "notes": ["BoltzTraP2 interpolated the bands from 1305 irreducible k-points. The sums over the Fermi surface are at 300 K, without spin–orbit coupling. The plasma frequency is Drude's, unscreened. All electrons are taken to have one mean free path λ, which isn't calculated. Correlations that make electrons heavier are left out.", "These are the figures of the magnetic order that is given, and can change much with that order.", "The remaining notes are on the crystal's structure and ground state.", "Without a U, r²SCAN can turn an insulating oxide or halide with moments into a metal.", "r²SCAN can give a metal moments that are too large, or that the real one lacks, and can choose the wrong order."], "caution": "The crystal's structure or ground state is in some doubt; see the notes after the results.", "structure": {"cell": {"a": 5.598, "c": 13.414}, "sites": [["Sr", "6a", 0, 0, 0.25], ["Ru", "6b", 0, 0, 0], ["O", "18e", 0.4471, 0, 0.25]], "relaxed_in": "r²SCAN", "starting_structure": "a calculated one from the Open Quantum Materials Database"}, "values": {"plasma_frequency_eV": 2.95, "rms_fermi_velocity_1e5_m_per_s": 4.27, "resistivity_times_mean_free_path_1e-16_ohm_m2": 25.0, "lowest_plasma_frequency_eV": 2.94, "highest_plasma_frequency_eV": 2.97, "resistivity_times_mean_free_path_along_best_axis_1e-16_ohm_m2": 24.8, "resistivity_times_mean_free_path_along_worst_axis_1e-16_ohm_m2": 25.1, "spin_polarisation_of_current_percent": -100}, "measured": ["Measured on SrRuO3 (Pnma): plasma energy 3.41 eV (film, Drude-Lorentz fit to ellipsometry)."], "ground_state": {"method": "r²SCAN", "program": "dft", "energy_above_hull_meV_per_atom": 0, "magnetic_order": "ferromagnetic"}, "notes_on_the_results": {"notes": ["The plasma frequency is 2.94 eV in the ab plane and 2.97 along c, with a root mean square of 2.95.", "The resistivity times λ is 25.1 × 10⁻¹⁶ Ω m² in the ab plane and 24.8 along c, with a harmonic mean of 25.0.", "The mean plasma frequency is 0.00 eV for the majority spin and 2.95 eV for the minority spin, which add in squares. In these sums the two spins have 0.00 and 0.22 states per eV and atom. With one relaxation time, the current's spin polarisation is 100%, in favour of the minority spin.", "The remaining notes are on the crystal's structure and ground state.", "The crystal's relaxation began in space group C2/c with 10 atoms in the primitive cell, and ended within 0.03 Å of the higher symmetry of space group R-3c.", "The ground state leaves out spin–orbit coupling, which is strong on Ru, and can change or remove the moments, and with them the order and any gap."]}, "run_times": {"this_property": ["r²SCAN single point with band energies, 6 runs (10 atoms, 9×9×9 k-mesh, spin-polarised): from 18 s (bands at 164 k-points) to 33 s (bands at 652 k-points) on 16 vCPUs (AMD EPYC), summing to 2.5 min.", "BoltzTraP2, band interpolation and Boltzmann transport, 3 runs (10 atoms, 8 bands): from 4 s (164 irreducible k-points) to 9 s (1,305 irreducible k-points) on 4 vCPUs (AMD EPYC), summing to 18 s.", "Together these used 42 vCPU-minutes."]}}